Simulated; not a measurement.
{"formula": "Fe5Co6Ir", "space_group": "Cmmm", "property": "Mössbauer parameters", "of": {"nucleus": "193Ir"}, "method": {"name": "r²SCAN", "program": "dft", "known_error": "These runs use the DFT code's usual PAW data, as the ground state did."}, "notes": ["The hyperfine field rests on the calculated magnetic order, leaves out its orbital and dipolar parts, which can be as large, and isn't given as a value. It has hardly been tested at this nucleus, and may be several times off.", "Spin–orbit coupling is left out, which can move the gradients at and beside Ir. In our tests it moved some heavy elements' by next to nothing, and Bi's in Bi₂Se₃ by over half.", "The gradients are those of the magnetic state, whose order, uneven filling of the orbitals or slight distortion can give a site a gradient or an asymmetry that the structure's symmetry forbids.", "The remaining notes are on the crystal's structure and ground state.", "r²SCAN puts the magnetic metals Cr, Fe and Co too low in energy beside many of their compounds, so one that has been made can seem unstable, most of all where that element is among its competing phases.", "The magnetic orders were compared without spin–orbit coupling, which is strong on Ir, and can change which is lowest.", "r²SCAN can give a metal moments that are too large, or that the real one lacks, and can choose the wrong order."], "structure": {"cell": {"a": 4.035, "b": 12.123, "c": 5.751}, "sites": [["Fe", "2a", 0, 0, 0], ["Fe", "4i", 0, 0.333, 0], ["Fe", "4j", 0, 0.3354, 0.5], ["Co", "4l", 0, 0.5, 0.2385], ["Co", "8n", 0, 0.1696, 0.2465], ["Ir", "2d", 0, 0, 0.5]], "relaxed_in": "r²SCAN", "starting_structure": "a calculated one from the Alexandria database"}, "values": {"sites": {"Ir": {"isomer_shift_mm_per_s": 0.79, "quadrupole_splitting_mm_per_s": 0.42, "Vzz_1e21_V_per_m2": 2.7, "asymmetry": 0.16, "Vzz_axis": "along c", "contact_hyperfine_field_T": null}}}, "ground_state": {"method": "r²SCAN", "program": "dft", "energy_above_hull_meV_per_atom": 18, "magnetic_order": "ferromagnetic"}, "notes_on_the_results": {"notes": ["The parameters are for atoms at rest. Velocities are for the γ ray of 73 keV. The splitting has the sign of eQVzz, for the ground level's tabulated quadrupole moment Q of +751 mb (Stone, IAEA, INDC(NDS)-0833, 2021).", "At Ir the calculation gives a contact hyperfine field of −84.0 T, counted as positive along the crystal's net spin moment.", "By Löwdin's projections in the DFT code, Ir's d orbitals hold 8.14 electrons, and dxy + dx²−y² − (dxz + dyz)/2 − dz² is +0.04, with z along the axis of Vzz. These counts move charge from anions to cations, so they compare only between sites with like neighbours, and to about 0.03 electron. A positive imbalance makes Vzz more positive, but uneven p orbitals, which aren't counted, often outweigh it.", "The isomer shift is against Ir metal, from the density at the nucleus by a straight line that is fitted to the measured shifts of 7 sites. So few sites make the known error itself unsure, and five of them are complex ions, which we calculated in salts of our own choice."]}, "run_times": {"this_property": ["r²SCAN single point with electric field gradients (12 atoms, 1,344 k-points, spin-polarised): 77 s on 16 vCPUs (Intel Xeon).", "r²SCAN single point with electric field gradients on a coarser k-mesh as a check (12 atoms, 576 k-points, spin-polarised): 1.9 min on 4 vCPUs (Intel Xeon).", "r²SCAN single point (12 atoms, 576 k-points, spin-polarised): 77 s on 16 vCPUs (AMD EPYC).", "Together these used 49 vCPU-minutes."]}}